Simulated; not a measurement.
{"formula": "Mg6Ir", "space_group": "Cmcm", "property": "surface energy and work function", "of": {"face": "(1 1 0)", "termination": "Mg, with 2 Mg at 0.77 Å beneath it as cut"}, "method": {"name": "r²SCAN on a slab", "program": "dft", "known_error": "In our r²SCAN tests, work functions were 0.2 eV too low on average and up to 0.7 (37 faces of 16 crystals), and five elements' mean surface energies within 21% of measurement; compounds' are untested."}, "notes": ["The surface stress is rough: in our test on one face of a metal, it went from 0.8 to 1.9 N/m with the mesh and the thickness.", "The cut breaks 43.1 Mg–Mg (2.92 to 3.53 Å) and 3.9 Mg–Ir (2.96 Å) bonds per nm², for the two new faces together.", "The slab is bare and stoichiometric. A learned potential (PET-OMat) chose its cut and starting positions, from which r²SCAN relaxed it. A reconstruction may have been missed, and no other thickness was tried.", "The values leave out spin–orbit coupling."], "structure": {"cell": {"a": 8.399, "b": 7.372, "c": 9.133}, "sites": [["Mg", "8e", 0.1717, 0, 0], ["Mg", "8f", 0, 0.3333, 0.0862], ["Mg", "8g", 0.1852, 0.7131, 0.25], ["Ir", "4c", 0, 0.0318, 0.25]], "relaxed_in": "r²SCAN", "starting_structure": "a calculated one from the Alexandria database", "slab": {"atoms": 28, "thickness_A": 11.1, "surface_cell": {"a": 5.59, "b": 9.13, "gamma": 90.0}}}, "values": {"surface_energy_J_per_m2": 0.95, "work_function_eV": 3.52, "tensile_surface_stress_averaged_over_directions_N_per_m": 0.4, "outer_atoms_move_out_from_slab_middle_A": {"Mg": -0.28}}, "ground_state": {"method": "r²SCAN", "program": "dft", "energy_above_hull_meV_per_atom": 42, "magnetic_order": "none"}, "notes_on_the_results": {"notes": ["Another cut of this face gives 0.88 J/m²."]}, "run_times": {"this_property": ["The learned potential PET-OMat, first guess at the structure, which DFT may not use (14 atoms): 14 s on 4 vCPUs (AMD EPYC).", "The learned potential PET-OMat, screening and relaxations of candidate slabs, 4 runs (at most 112 atoms): from 47 s (1 face) to 4.7 min (12 faces) on 16 vCPUs (AMD EPYC), summing to 7.5 min.", "r²SCAN relaxation in a fixed cell, 2 runs (28 atoms, 28 k-points, cell with vacuum): 4 s (4 steps) and 4 s (5 steps) on one H100 GPU.", "r²SCAN relaxation in a fixed cell, 3 runs (cell with vacuum, 4 steps): from 17 s (28 atoms, 49 k-points) to 2.3 min (42 atoms, 28 k-points) on 16 vCPUs, summing to 3.0 min.", "r²SCAN single point, 5 runs: from 9 s (14 atoms, 800 k-points) to 54 s (28 atoms, 60 k-points, cell with vacuum) on 16 vCPUs, summing to 2.4 min.", "r²SCAN single point, 2 runs (14 atoms): 2.8 min (840 k-points) and 2.8 min (720 k-points) on 4 vCPUs (Intel Xeon).", "r²SCAN single point (42 atoms, 60 k-points, cell with vacuum): 5 s on one H100 GPU.", "Together these used 3.8 vCPU-hours and 12 s of an H100.", "These runs were for 5 cuts of its faces together."]}}